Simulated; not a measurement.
{"compound": "Dy(C5Me5)2(allyl)", "formula": "C23H35Dy", "g_per_mol": 474.0, "ligands_with_charges_guessed_from_their_bond_lengths": {"C5Me5": "Cc1c(C)c(C)[c-](C)c1C, bound by 5 C", "allyl": "C=C[CH2-], bound by 3 C"}, "crystal": "The start is a measured structure (at 293 K, Selvan Demir et al., 2012, doi:10.1021/ja308945d; COD 4118894). As it's used here, it's in I-4 and is made of molecules, with 4 C23H35Dy in a primitive cell.", "method": "Plane-wave PAW DFT in VASP 6.6.1, at 520 eV, without spin–orbit coupling. rev-vdW-DF2 relaxed the crystal, with its cell and in its starting symmetry unless a mode at Γ proved clearly unstable, and the free molecule. r²SCAN-D4, r²SCAN+rVV10 and, in all but the dearest crystals, PBE0-D4 are single points on those structures. The compound is taken to stay this crystal and to evaporate whole: melting, other crystal forms, the loss of a ligand and decomposition weren't calculated, so a value doesn't show that it can be sublimed. Each molecule is in a cube that keeps it over 9 Å from its images, with a dipole correction. The crystal's k-mesh is 2×1×1 for its energies, in a primitive cell of 8.4×16.4×16.4 Å, and repeats over at least 10.5 Å for its relaxation. PBE0's exact exchange is cut off at 7 Å in both phases. No larger or smaller molecule was tried in the vapour. Its vibrations weren't calculated, so it has no vapour pressure, and the crystal's stability is untested.", "known_errors": ["In a check against measurements, rev-vdW-DF2 met our marks for enthalpies and temperatures, but missed our mark for changes between like compounds. They're mostly halides, carbonyls, cyclopentadienyls and β-diketonates, with no amide or alkoxide. Some vibrations, single points and gases' shapes were redone after its first scores.", "On 69 measured crystals the enthalpy's mean error was 13% in rev-vdW-DF2, 13% in r²SCAN-D4, 19% in r²SCAN+rVV10 and 11% in PBE0-D4, with biases of +8%, +3%, +17% and +3%. Part of that is the measurements', as two of one compound differ by 13% on average, in the 39 that have several. In rev-vdW-DF2 the change between 92 like pairs was off by 14 kJ/mol (81% of its mean size), with the right sign in 40 of the 53 changes of 10 kJ/mol or more.", "On 29, the kelvins at which a measured pressure is reached were off by 8%, 12%, 8% and 12%, in that order of methods, and the pressures by a mean 1.0, 1.6, 1.0 and 1.7 powers of ten. For the 16 metal-organics, hypothetical packings included, log10 of the calculated pressure over the measured one averaged +1.2, +1.9, +0.1 and +2.4, and 9 M(acac)3's entropies of sublimation were 12 to 20% too high, which r²SCAN+rVV10's high enthalpies offset.", "Hypothetical packings were off by 24% in 25 enthalpies and 15% in 6 temperatures, in rev-vdW-DF2. The worst temperature, ZrBr4's, was off by -44%.", "A second DFT program, our DFT code, repeated 44 early crystals' static energies on the same structures. It differed by a mean 1.5% in r²SCAN+rVV10, but was always lower in rev-vdW-DF2: by 4 to 7% for compounds with carbon, and by up to 18% for halides.", "In small crystals, 680 eV (six tested) or finer grids (five) moved the static energies by 0.6% at most. Another 3 Å on the least vacuum and the mesh's least repeat (eleven) moved them by up to 0.3%, or 2% in SbI3. A larger cell for the vibrations moved six crystals' entropies by up to 1.6%, and their lowest optical modes by up to 7%, but in 39 whose first cell had forces of over 0.04 eV/Å it moved the entropy by up to 6%, and in 17 of those a low mode by 10 to 58%. ", "For a random 30 early molecules of over 35 atoms, a longer search of the gas's shapes, from another seed, gained at most 0.6 kJ/mol (0.3% of the static energy). "], "spin": {"net_unpaired_electrons": "0", "about": "No other spin of the crystal's own molecule was calculated. The 4f shell of Dy is held in the core, and isn't counted."}, "sublimation": [{"change": "Dy(C5Me5)2(allyl), crystal → Dy(C5Me5)2(allyl), gas", "static_energy_kJ_per_mol": {"rev-vdW-DF2": 129.2, "r²SCAN-D4": 114.0, "r²SCAN+rVV10": 134.6, "PBE0-D4": 106.4, "range": "28.2 kJ/mol, 23% of their mean size"}, "enthalpy_at_298_K_kJ_per_mol_guessed_as_2RT_less": {"rev-vdW-DF2": 124.3, "r²SCAN-D4": 109.1, "r²SCAN+rVV10": 129.7, "PBE0-D4": 101.4, "range": "28.3 kJ/mol, 24% of their mean size"}}], "parts_of_the_first_static_energy_kJ_per_mol": {"parting_the_rigid_molecules_in_rev-vdW-DF2": 133.1, "their_relaxing_in_the_gas_in_rev-vdW-DF2": -3.9, "the_D4_term_of_r²SCAN-D4": 76.3, "the_D4_term_of_PBE0-D4": 121.6}, "in_rev-vdW-DF2": {"mean_bonds_Å": {"measured": {"Dy–C": 2.643}, "relaxed_crystal": {"Dy–C": 2.64}, "gas": {"Dy–C": 2.642}}, "crystal": {"density_g_per_cm3": 1.493, "short_contacts_between_molecules_Å": {"C···H": 2.58, "C···C": 3.31, "H···H": 2.34}, "space_group": "I-4", "hall_symbol": "I -4", "cell_Å_and_degrees": [22.463, 22.463, 8.362, 90.0, 90.0, 90.0], "fractional_sites": "Dy 0.2561 0.4434 0.3148; C 0.3123 0.3423 0.6320; C 0.8470 0.8035 0.7672; C 0.3412 0.4777 0.6702; C 0.3956 0.4164 0.0927; C 0.4028 0.5222 0.3456; C 0.1351 0.4686 0.0227; C 0.2029 0.3463 0.0107; C 0.1005 0.4951 0.3914; C 0.2001 0.2900 0.3668; C 0.1456 0.3879 0.5998; C 0.2698 0.5326 0.1202; C 0.2427 0.5530 0.4049; C 0.2315 0.5534 0.2402; C 0.3306 0.3822 0.4968; C 0.3459 0.3651 0.3370; C 0.3458 0.4436 0.5161; C 0.3702 0.4161 0.2586; C 0.3716 0.4641 0.3703; C 0.1521 0.4324 0.1664; C 0.1813 0.3758 0.1609; C 0.1369 0.4443 0.3290; C 0.1830 0.3521 0.3196; C 0.1566 0.3951 0.4236; H 0.2684 0.3536 0.6834; H 0.8110 0.7955 0.0944; H 0.3448 0.3449 0.7311; H 0.8267 0.7707 0.8478; H 0.8934 0.7890 0.7454; H 0.8241 0.8005 0.6507; H 0.3528 0.5249 0.6538; H 0.3718 0.4594 0.7611; H 0.2961 0.4757 0.7233; H 0.3723 0.3850 0.0131; H 0.3934 0.4609 0.0373; H 0.9431 0.9030 0.5929; H 0.4062 0.5340 0.2180; H 0.4490 0.5200 0.3914; H 0.3815 0.5596 0.4085; H 0.1204 0.5136 0.0565; H 0.0980 0.4476 0.9566; H 0.1723 0.4735 0.9373; H 0.2282 0.3773 0.9337; H 0.1654 0.3296 0.9377; H 0.2320 0.3080 0.0364; H 0.1048 0.5358 0.3188; H 0.1130 0.5067 0.5151; H 0.0525 0.4836 0.3936; H 0.2311 0.2698 0.2811; H 0.1603 0.2612 0.3715; H 0.2211 0.2885 0.4855; H 0.1657 0.3467 0.6457; H 0.0974 0.3857 0.6272; H 0.1634 0.4253 0.6713; H 0.3181 0.5341 0.1377; H 0.2548 0.5331 0.9958; H 0.2078 0.5676 0.4871; H 0.2884 0.5566 0.4496; H 0.1853 0.5620 0.2043"}, "gas": {"Dy(C5Me5)2(allyl)": {"search": "The learned potential OrbMol-v2 relaxed 32 shaken starts, with any groups turned, and no other isomer tried. DFT relaxed the shape that it has in the crystal's start, and the potential's lowest. They ended within 0.3 kJ/mol. One ring was then turned halfway to its next atom and it was relaxed again, which gained under 0.3 kJ/mol, if anything.", "ligand_atoms_at_bonding_distance": "Dy has 13 C", "dipole_D": 1.52, "structure_Å": "Dy -0.098 0.236 0.130; C -2.927 0.480 -2.237; C -1.072 3.071 -2.153; C -1.098 -2.030 -2.633; C 1.984 2.089 -2.239; C 1.983 -1.005 -2.708; C -1.377 -0.811 3.482; C -1.572 -2.932 1.168; C 1.597 0.436 3.445; C 1.332 -3.237 -0.112; C 3.198 -0.932 1.112; C -2.047 1.628 1.103; C 0.249 2.615 1.098; C -0.902 2.133 1.730; C -1.427 0.494 -2.167; C -0.594 1.650 -2.109; C -0.589 -0.653 -2.318; C 0.763 1.217 -2.187; C 0.769 -0.204 -2.337; C -0.313 -1.054 2.455; C -0.392 -2.038 1.422; C 1.003 -0.505 2.439; C 0.888 -2.126 0.792; C 1.739 -1.151 1.398; H -3.275 0.407 -3.285; H -3.363 -0.377 -1.699; H -3.368 1.395 -1.816; H -0.267 3.783 -1.920; H -1.901 3.274 -1.455; H -1.439 3.325 -3.164; H -0.297 -2.781 -2.610; H -1.539 -2.060 -3.646; H -1.887 -2.362 -1.939; H 2.273 2.318 -3.282; H 1.830 3.051 -1.728; H 2.856 1.604 -1.770; H 2.840 -0.824 -2.038; H 2.322 -0.740 -3.727; H 1.781 -2.083 -2.706; H -1.331 -1.575 4.280; H -2.389 -0.858 3.050; H -1.272 0.168 3.973; H -2.527 -2.381 1.197; H -1.646 -3.729 1.931; H -1.505 -3.429 0.189; H 0.836 1.062 3.934; H 2.340 1.111 2.993; H 2.115 -0.124 4.246; H 0.544 -3.561 -0.806; H 1.610 -4.121 0.490; H 2.215 -2.965 -0.706; H 3.837 -1.412 1.875; H 3.466 0.138 1.108; H 3.491 -1.350 0.138; H -2.343 2.000 0.118; H -2.854 1.216 1.713; H 1.107 2.911 1.704; H 0.177 3.088 0.115; H -0.808 1.918 2.801"}}}, "run_times": ["r²SCAN single point on a molecule, to choose its spin, in VASP (59 atoms): 67 s on 16 vCPUs (AMD EPYC).", "rev-vdW-DF2 relaxation of a crystal and its cell in VASP (236 atoms): 2,143 s on 32 vCPUs (AMD EPYC).", "single points on a crystal, up to r²SCAN+rVV10, in VASP (236 atoms): 520 s on 32 vCPUs (AMD EPYC).", "single points on a crystal, up to PBE0, in VASP (236 atoms): 2,276 s on 32 vCPUs (AMD EPYC).", "rev-vdW-DF2 single point on a molecule in its crystal's shape, in VASP (59 atoms): 126 s on 16 vCPUs (AMD EPYC).", "a search of a molecule's shapes, with the learned potential OrbMol-v2 (59 atoms): 355 s on 8 vCPUs (AMD EPYC).", "rev-vdW-DF2 relaxation of a molecule in VASP, 3 runs (59 atoms): 1,514 to 4,028 s each on 16 vCPUs (AMD EPYC, Intel Xeon).", "single points on a molecule, up to r²SCAN+rVV10, in VASP (59 atoms): 458 s on 16 vCPUs (AMD EPYC).", "single points on a molecule, up to PBE0, in VASP (59 atoms): 273 s on 16 vCPUs (Intel Xeon)."]}